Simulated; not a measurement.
{"formula": "Ba6RhAs2Br3", "space_group": "C2/m", "property": "Bader charges", "method": {"name": "r²SCAN+rVV10, with Bader's analysis of the density", "program": "our DFT code", "known_error": "In our tests on over 100 crystals, our DFT code's and VASP's mean charges of an element differed by 0.01 e in the median, and by about 0.3 e at most, in perchlorates, where our DFT code's match a calculation with all the electrons."}, "notes": ["A Bader charge is not an oxidation state: in a salt it's usually smaller, and in an alloy it also counts how the atoms share the space.", "Our own script averages the atoms' charges, and gives any maximum of the density on a bond between two like atoms of a non-metal or metalloid to those atoms.", "The remaining notes are on the crystal's structure and ground state.", "In our tests on compounds of Rh, Ir, Pd, Pt or Au with oxygen or a halogen, the gap in r²SCAN+rVV10 was typically 30 to 50% narrower than HSE06's, which may itself be too wide."], "values": {"mean_charges_e": {"Ba": 1.3, "Rh": -1.59, "As": -1.83, "Br": -0.86}, "mean_basin_volumes_Å3": {"Ba": 29.9, "Rh": 39.0, "As": 45.5, "Br": 43.6}}, "structure": {"cell": {"a": 8.068, "b": 13.973, "c": 8.262, "beta": 109.03}, "sites": [["Ba", "4i", 0.2485, 0, 0.7859], ["Ba", "8j", 0.2318, 0.1602, 0.2148], ["Rh", "2a", 0, 0, 0], ["As", "4g", 0, 0.3334, 0], ["Br", "2d", 0, 0.5, 0.5], ["Br", "4h", 0, 0.1686, 0.5]], "relaxed_in": "r²SCAN+rVV10", "starting_structure": "a calculated one from the Alexandria database"}, "ground_state": {"method": "r²SCAN+rVV10", "program": "our DFT code", "energy_above_hull_meV_per_atom": 0, "magnetic_order": "none"}, "run_times": {"this_property": ["Our DFT code, r²SCAN+rVV10 single point with Bader charges (12 atoms, 100 k-points): 13 s on 16 vCPUs (AMD EPYC)."]}}